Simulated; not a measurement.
{"formula": "MgFe2RuC", "space_group": "P4/mmm", "property": "band gap", "method": {"name": "HSE06, without phonons or spin–orbit coupling", "program": "dft", "known_error": "In our tests HSE06 closed several narrow gaps, of up to 0.3 eV, and an optical one of 0.75 eV. A zero can also be false where the real crystal has a lower symmetry."}, "notes": ["The remaining notes are on the crystal's structure and ground state.", "r²SCAN puts the magnetic metals Cr, Fe and Co too low in energy beside many of their compounds, so one that has been made can seem unstable, most of all where that element is among its competing phases.", "r²SCAN can give a metal moments that are too large, or that the real one lacks, and can choose the wrong order."], "caution": "The crystal's structure or ground state is in some doubt; see the notes after the results.", "structure": {"cell": {"a": 3.889, "c": 4.05}, "sites": [["Mg", "1a", 0, 0, 0], ["Fe", "2e", 0, 0.5, 0.5], ["Ru", "1c", 0.5, 0.5, 0], ["C", "1d", 0.5, 0.5, 0.5]], "relaxed_in": "r²SCAN", "starting_structure": "a calculated one from the Alexandria database"}, "values": {"band_gap_eV": 0.0}, "ground_state": {"method": "r²SCAN", "program": "dft", "energy_above_hull_meV_per_atom": 116, "band_gap_eV": 0.0, "magnetic_order": "antiferromagnetic"}, "notes_on_the_results": {"notes": ["The remaining notes are on the crystal's structure and ground state.", "In its magnetic order, a distortion strains the crystal by up to 1.3%, which is averaged out in the structure that is given."]}, "run_times": {"this_property": ["HSE06 single point with band energies (10 atoms, 175 k-points, bands at 14 k-points, spin-polarised): 65 s on 16 vCPUs (AMD EPYC).", "HSE06 single point (10 atoms, 175 k-points, spin-polarised): 79 s on 16 vCPUs (AMD EPYC).", "Together these used 38 vCPU-minutes."]}}